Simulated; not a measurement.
{"formula": "Fe5Ni", "space_group": "P4/mmm", "property": "relaxed structure and formation energy", "method": {"name": "r²SCAN", "program": "dft", "known_error": "On magnetic metals in our tests, it missed measured formation enthalpies by 0.08 eV per atom and volumes by 2% on average. Its competing phases and elements may have used any of our builds. Put on one zero, their energies agreed within 0.13 meV per atom in nine of ten, but about one magnetic run in fifty ended in another state."}, "notes": ["A learned potential took the relaxation's first steps, and DFT finished it. No distortion of lower symmetry was looked for, except any that an order of spins or orbitals brings, so the crystal may be unstable against one.", "The hull is built from a list of measured and predicted phases of these elements, in the same method. Most of those were relaxed by a learned potential and then loosely by DFT, which in a few left the potential's cell as it was.", "In our tests the cohesive energies of 22 transition metals missed by 0.4 eV per atom on average, and a compound carries its elements' errors in proportion.", "The states at the Fermi level are averaged over about 0.1 eV.", "A label such as Fe1 counts that element's sites, in the structure's order.", "The formation energy is relative to ferromagnetic bcc Fe and ferromagnetic fcc Ni.", "r²SCAN puts the magnetic metals Cr, Fe and Co too low in energy beside many of their compounds, so one that has been made can seem unstable, most of all where that element is among its competing phases. In our tests, the formation energies of CoSb, Co₂P, Zr₂Co, HfCo₂, FeGe, FeSi and Cr₃Si lay about 0.1 to 0.2 eV per atom above measured ones, but those of Pt's alloys with Cr or Fe (CrPt₃, FePt, FePt₃ and Fe₃Pt) lay about as far below.", "r²SCAN can give a metal moments that are too large, or that the real one lacks, and can choose the wrong order."], "caution": "Some of these results are doubtful; see the notes after them.", "values": {"formation_energy_eV_per_atom": 0.01, "energy_above_hull_meV_per_atom": 63, "cohesive_energy_eV_per_atom": 4.65, "band_gap_eV": 0.0, "states_at_fermi_level_per_eV_per_atom": 0.66, "unenhanced_sommerfeld_coefficient_mJ_per_K2_per_mol_of_atoms": 1.56, "density_g_per_cm3": 7.96, "volume_Å3_per_atom": 11.75, "magnetic_order": "ferromagnetic", "kind_of_order_is_decided_in_this_method": true, "net_moment_μB_per_formula_unit": 14.51, "dimensions_of_bonding": 3, "is_polar": false, "nearest_neighbours_Å": {"Fe–Fe": 2.48, "Ni–Ni": 2.48}, "neighbours": {"Fe1": "12 Fe (4 at 2.48 and 8 at 2.65 Å) [cuboctahedron]", "Fe2": "8 Fe (4 at 2.48 and 4 at 2.64 Å) and 4 Ni at 2.50 Å [cuboctahedron]", "Fe3": "12 Fe (4 at 2.48, 4 at 2.64 and 4 at 2.65 Å) [cuboctahedron]", "Ni": "4 Ni at 2.48 Å and 8 Fe at 2.50 Å [cuboctahedron]"}, "lowest_mixture_of_other_formulas": [{"formula": "Fe8Ni", "space_group": "I4/mmm", "share_of_atoms": 0.857, "formation_energy_eV_per_atom": -0.044, "structure_is_from": "Alexandria"}, {"formula": "FeNi", "space_group": "P4/mmm", "share_of_atoms": 0.143, "formation_energy_eV_per_atom": -0.105, "structure_is_from": "the Materials Project"}], "energy_above_that_mixture_meV_per_atom": 63}, "structure": {"cell": {"a": 2.475, "c": 11.51}, "sites": [["Fe", "1a", 0, 0, 0], ["Fe", "2g", 0, 0, 0.345], ["Fe", "2h", 0.5, 0.5, 0.1733], ["Ni", "1d", 0.5, 0.5, 0.5]], "relaxed_in": "r²SCAN", "before_relaxation": {"source": "a calculated one from the Alexandria database", "space_group": "P4/mmm", "cell": {"a": 2.454, "c": 11.575}, "sites": [["Fe", "1a", 0, 0, 0], ["Fe", "2g", 0, 0, 0.3421], ["Fe", "2h", 0.5, 0.5, 0.172], ["Ni", "1d", 0.5, 0.5, 0.5]]}}, "notes_on_the_results": {"notes": ["In a separate calculation of its elastic constants at 0 K, a strain lowered the structure's energy, so it came out mechanically unstable. These values are for it undistorted.", "Another structure of this formula, one from Alexandria in space group Cmmm, lies 55 meV per atom below the crystal. That structure has a formation energy of −0.045 eV per atom and 11.6 Å³ per atom, and is listed with 6 atoms in its primitive cell. On its own mesh of k-points, that structure's gap is zero in r²SCAN."]}, "run_times": {"relaxation_and_ground_state": ["The learned potential PET-OMat, first guess at the structure, which DFT may not use (6 atoms): 8 s on 4 vCPUs (AMD EPYC).", "r²SCAN single point, 20 runs: from 7 s (6 atoms, 676 k-points, light settings) to 37 s (12 atoms, 324 k-points, spin-polarised, light settings) on 4 vCPUs (AMD EPYC), summing to 6.6 min.", "r²SCAN single point, 14 runs (spin-polarised): from 11 s (12 atoms, 324 k-points, light settings) to 19 s (24 atoms, 192 k-points, light settings) on 16 vCPUs (AMD EPYC), summing to 3.9 min.", "r²SCAN relaxation, 6 runs (spin-polarised): from 9 s (6 atoms, 576 k-points, 6 steps) to 30 s (12 atoms, 256 k-points, 10 steps) on 16 vCPUs (AMD EPYC), summing to 1.8 min.", "r²SCAN single point with band energies (6 atoms, 1,176 k-points, bands at 275 k-points, spin-polarised): 16 s on 16 vCPUs (AMD EPYC).", "Together these used 2.0 vCPU-hours."]}}